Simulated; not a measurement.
{"formula": "C8H18S2Te", "space_group": "C2/c", "property": "band gap", "method": {"name": "HSE06, without phonons or spin–orbit coupling, but for the values that name the coupling", "program": "dft", "known_error": ""}, "notes": ["The change that spin–orbit coupling makes to the gap is from HSE06 made self-consistent with it.", "Coordinates of k are in the reciprocal axes of the conventional cell."], "values": {"band_gap_eV": 3.67, "gap_type": "indirect, but nearly direct", "valence_top_at": "Γ", "conduction_bottom_at": "zone-boundary point k = (1, 0, 0)", "least_direct_gap_eV": 3.68, "least_direct_gap_at": "zone-boundary point k = (1, 0, 0)", "band_gap_with_spin_orbit_eV": 3.65, "least_direct_gap_with_spin_orbit_eV": 3.66}, "structure": {"cell": {"a": 15.716, "b": 9.98, "c": 8.883, "beta": 123.76}, "sites": [["C", "8f", 0.1247, 0.1559, 0.4872], ["C", "8f", 0.1312, 0.2368, 0.6391], ["C", "8f", 0.1599, 0.1467, 0.7987], ["C", "8f", 0.2063, 0.3518, 0.6961], ["H", "8f", 0.0705, 0.073, 0.4444], ["H", "8f", 0.1023, 0.2184, 0.3696], ["H", "8f", 0.1092, 0.06, 0.7552], ["H", "8f", 0.1559, 0.2002, 0.9015], ["H", "8f", 0.2001, 0.1135, 0.5372], ["H", "8f", 0.1871, 0.4132, 0.5798], ["H", "8f", 0.2066, 0.4155, 0.7963], ["H", "8f", 0.2385, 0.1112, 0.8606], ["H", "8f", 0.2163, 0.1879, 0.2427], ["Te", "4e", 0, 0.55, 0.25], ["S", "8f", 0.0024, 0.2999, 0.9644]], "relaxed_in": "r²SCAN+rVV10", "starting_structure": "a measured one from the Crystallography Open Database"}, "ground_state": {"method": "r²SCAN+rVV10", "program": "dft", "energy_above_hull_meV_per_atom": 34, "band_gap_eV": 2.91, "band_gap_with_spin_orbit_eV": 2.89, "magnetic_order": "none"}, "notes_on_the_results": {"notes": ["The remaining notes are on the crystal's structure and ground state.", "Its volume ends 6% smaller than in the measured structure from which it began. The calculation leaves out thermal and zero-point expansion."]}, "run_times": {"this_property": ["HSE06 single point with band energies (58 atoms, 3×3×3 k-mesh, bands at 5 k-points): 31 s on 32 vCPUs (Intel Xeon).", "HSE06 single point (58 atoms, 2×2×2 k-mesh): 9 s on 16 vCPUs (AMD EPYC).", "HSE06+SOC single point (58 atoms, 2×2×2 k-mesh): 2.4 min on 16 vCPUs (Intel Xeon).", "Together these used 57 vCPU-minutes."]}}